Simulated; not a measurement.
{"formula": "Mg4SnSe6", "space_group": "Cc", "property": "point defect", "of": {"defect": "Se on Sn's site"}, "method": {"name": "HSE06 supercell at one k-point, with the atoms held where r²SCAN+rVV10 left them after a search in PBEsol, and corrected for its size", "program": "VASP 6.6.1, with our DFT code for the band gap and the permittivities, and pydefect 0.10.1 for the correction"}, "notes": ["Charges from +2 to −2 were calculated, in a supercell of 66 atoms whose images lie 12.8 Å apart. There, at one mean-value k-point, away from Γ, VASP relaxed 20 defect structures with PBEsol, and then, with r²SCAN+rVV10, the best at each charge that the defect held. A relaxation stops, often at its first step in the second functional, once it is predicted to gain under 4 meV more in the first or 8 meV in the second, and that gain is counted. One that runs out of steps may have up to 50 meV left. The size correction (after Kumagai and Oba) uses a static permittivity of 9.3 to 11.1 by axis.", "Only the nearest neighbours are listed, so longer bonds may be left out.", "The remaining notes are on the crystal's structure and ground state.", "The gap in r²SCAN+rVV10 is typically 20 to 30% too narrow, by our tests."], "caution": "Some of these results are doubtful; see the notes after them.", "structure": {"cell": {"a": 12.886, "b": 7.339, "c": 13.01, "beta": 108.16}, "sites": [["Mg", "4a", 0, 0.1007, 0], ["Mg", "4a", 0.1253, 0.1031, 0.7897], ["Mg", "4a", 0.152, 0.3814, 0.4848], ["Mg", "4a", 0.3499, 0.1494, 0.1223], ["Sn", "4a", 0.4153, 0.2772, 0.7435], ["Se", "4a", 0.0331, 0.2228, 0.5891], ["Se", "4a", 0.1172, 0.2661, 0.2883], ["Se", "4a", 0.1707, 0.266, 0.9825], ["Se", "4a", 0.3288, 0.0164, 0.8035], ["Se", "4a", 0.345, 0.2156, 0.5418], ["Se", "4a", 0.3928, 0.4018, 0.2919]], "relaxed_in": "r²SCAN+rVV10", "starting_structure": "a calculated one from the Alexandria database"}, "values": {"host_band_gap_eV": 2.68, "stable_charges": [2, 0, -1, -2], "transition_levels": [{"charges": "+2/0", "above_valence_band_eV": 1.26, "below_conduction_band_eV": 1.42}, {"charges": "0/-1", "above_valence_band_eV": 1.91, "below_conduction_band_eV": 0.77}, {"charges": "-1/-2", "above_valence_band_eV": 1.95, "below_conduction_band_eV": 0.73}]}, "ground_state": {"method": "r²SCAN+rVV10", "program": "our DFT code", "energy_above_hull_meV_per_atom": 100, "magnetic_order": "none"}, "notes_on_the_results": {"notes": ["VASP then ran HSE06 on five of the defect's structures and on the perfect cell, with the atoms held. Those are the states that were stable in r²SCAN or might become so, and the hybrid hasn't tested any other charge. The valence-band top is the perfect cell's highest level, moved by r²SCAN's step from its k-point to the true top, and the gap of 2.7 eV is HSE06's by our DFT code. These values leave out spin–orbit coupling, which narrows the ground state's gap by 0.07 eV.", "As the Fermi level rises through the gap, the defect's charge goes from +2 to 0, then −1, then −2. (+2/0) lies 1.26 eV above the valence-band top and 1.42 eV below the conduction-band bottom. It takes more than one electron at once (negative U), and there the charge +1 lies 0.18 eV higher. (0/−1) lies 1.91 eV above the valence-band top and 0.77 eV below the conduction-band bottom. (−1/−2) lies 1.95 eV above the valence-band top and 0.73 eV below the conduction-band bottom.", "Counting from the valence-band top, the study from r²SCAN+rVV10's energies, in the same gap, has (+2/0) at 1.14 eV; (0/−1) at 1.94 eV; (−1/−2) at 1.96 eV.", "At a charge of +2, it has 3 Se at 2.34 to 2.45 Å, where Sn had 4 Se at 2.46 to 2.54 Å (of which 1 Se is now 3.40 Å away), and lies 0.5 Å off the site, and one Se atom has moved 1.2 Å away from the defect's site. At a charge of 0, it has 4 Se at 2.40 to 2.64 Å, where Sn had 4 Se at 2.46 to 2.54 Å. At a charge of −1, with one unpaired electron and 85% of the atoms' spin on two Se, it has 3 Se at 2.39 to 2.59 Å, where Sn had 4 Se at 2.46 to 2.54 Å (of which 1 Se is now 2.93 Å away), and lies 0.5 Å off the site. At a charge of −2, it has 3 Se at 2.38 to 2.65 Å and 1 Mg at 2.80 Å, where Sn had 4 Se at 2.46 to 2.54 Å (of which 1 Se is now 3.47 Å away), and lies 1.1 Å off the site, and one Mg atom has moved 1.1 Å towards the defect's site.", "The charge −1 is stable by only 0.02 eV, which is within this method's error, so it may not be stable at all. HSE06 often makes so wide a gap too narrow, by a few tenths of an eV or, in the widest, by over 2 eV, so levels may lie further from one edge or both than is given, and one just inside the true gap may be missed."], "on_the_method": {"known_error": "This sort of defect wasn't checked systematically, but donors' levels deeper than 0.1 eV were 0.3 eV from measured ones on average, and anion vacancies' 0.5 eV."}}, "run_times": {"this_property": ["Our DFT code, r²SCAN single point (22 atoms, 18 k-points): 14 s on 4 vCPUs (AMD EPYC).", "Our DFT code, r²SCAN single point (22 atoms, 64 k-points): 22 s on 16 vCPUs (Intel Xeon).", "Our DFT code, r²SCAN single point with band energies, 4 runs (22 atoms): from 17 s (32 k-points, bands at 4 k-points) to 44 s (18 k-points, bands at 61 k-points) on 16 vCPUs (Intel Xeon), summing to 1.9 min.", "Our DFT code, HSE06 single point with band energies (22 atoms, 18 k-points, bands at 1 k-point): 2.5 min on 32 vCPUs (Intel Xeon).", "Our DFT code, r²SCAN DFPT Γ-point phonons, permittivity and Born charges with their ground state (22 atoms, 30 k-points, further k-points of its own for the field's response): 5.4 min on 16 vCPUs (Intel Xeon).", "pydefect, finite-size charge corrections, 23 runs: 2 to 3 s each on 4 vCPUs (Intel Xeon), summing to 50 s.", "Its runs, timed or not, include those on the perfect crystal, and the semilocal search for the defect's structures."]}}